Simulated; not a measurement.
{"material": "amorphous Mo₄₁B₄₀W₁₉", "nominal_atomic_percent": {"B": 40.0, "Mo": 41.0, "W": 19.0}, "how_its_cells_were_made": "The learned potential PET-MAD-S 1.6 cooled 6 melts of about 100 atoms (starting temperature 4100 to 4500 K) at 110 to 120 K/ps, with its pressure corrected to DFT's, to 45% of their starting temperature, and then to 300 K in a few ps. VASP, in r²SCAN at one k-point, without spin, then relaxed each glass's atoms and volume at 0 K. So fast a quench leaves more disorder than a real glass has, and the composition may really crystallise or unmix.", "cell": "Number 2 of 5. One cell's values scatter about the glass's.", "atoms_in_the_cell": {"B": 40, "Mo": 41, "W": 19}, "structure": {"method": "A learned potential's quench, relaxed in r²SCAN by VASP.", "cubic_cell_side_angstrom": 10.631, "positions_angstrom": {"B": [[1.21, 9.29, 3.76], [0.63, 1.7, 3.77], [8.12, 7.44, 9.64], [0.01, 1.32, 6.94], [6.98, 6.36, 4.02], [2.24, 2.88, 0.45], [1.21, 9.46, 10.13], [0.65, 0.13, 2.74], [9.85, 4.52, 2.17], [5.77, 2.18, 10.25], [1.48, 2.45, 9.63], [5.16, 0.98, 2.7], [9.55, 4.29, 9.2], [6.24, 8.85, 1.56], [0.18, 5.35, 5.69], [7.13, 4.46, 1.06], [0.97, 7.49, 3.39], [7.15, 7.49, 5.59], [4.28, 8.37, 8.56], [5.21, 9.91, 2.62], [10.46, 10.02, 9.29], [0.61, 4.04, 8.85], [8.07, 0.84, 0.39], [6.15, 1.4, 6.36], [3.89, 3.73, 8.19], [3.5, 9.97, 6.45], [4.6, 6.43, 0.07], [7.9, 2.27, 3.74], [2.56, 7.05, 2.75], [6.92, 1.08, 9.43], [3.4, 6.58, 6.13], [9.98, 6.05, 7.15], [7.13, 1.19, 4.94], [1.32, 3.98, 5.79], [0.64, 2.27, 5.59], [8.76, 8.04, 5.1], [3.77, 4.05, 3.47], [0.14, 7.51, 7.66], [0.54, 5.66, 9.92], [5.44, 4.27, 2.34]], "Mo": [[9.63, 1.91, 2.14], [9.63, 9.43, 3.63], [1.55, 5.68, 7.49], [5.16, 8.19, 6.5], [8.16, 9.79, 9.33], [2.57, 7.29, 10.04], [3.54, 5.42, 1.69], [1.81, 2.75, 7.51], [6.08, 5.59, 6.13], [5.56, 2.76, 4.19], [10.37, 7.82, 9.73], [3.41, 9.76, 10.12], [8.8, 5.65, 0.3], [5.65, 0.11, 0.45], [1.79, 0.17, 8.28], [1.5, 0.1, 5.4], [8.27, 8.26, 1.19], [6.29, 8.41, 3.79], [5.44, 4.41, 10.38], [5.93, 7.99, 9.93], [4.68, 6.15, 4.01], [3.96, 1.54, 6.83], [9.34, 6.81, 3.02], [1.55, 3.46, 2.46], [9.4, 1.14, 5.01], [5.48, 10.42, 8.09], [7.76, 5.27, 8.3], [10.18, 3.74, 4.27], [7.54, 3.28, 5.83], [3.77, 4.31, 6.0], [7.94, 3.03, 10.11], [1.97, 5.55, 4.32], [8.66, 5.75, 5.44], [10.08, 9.71, 7.15], [8.16, 1.24, 7.48], [8.43, 7.65, 7.44], [7.37, 0.1, 2.9], [6.76, 2.38, 1.7], [0.31, 7.61, 5.5], [1.42, 8.75, 1.6], [10.1, 1.57, 9.21]], "W": [[0.86, 6.05, 1.52], [3.06, 0.04, 2.71], [7.42, 9.79, 5.89], [2.59, 4.6, 9.88], [3.69, 1.92, 9.58], [4.03, 2.54, 1.64], [1.54, 0.88, 0.69], [9.87, 10.18, 0.86], [6.02, 2.98, 8.06], [0.08, 3.6, 0.34], [4.14, 8.2, 1.67], [4.94, 0.07, 4.85], [7.77, 4.48, 3.16], [6.33, 6.43, 1.77], [9.9, 3.7, 7.07], [2.35, 8.29, 7.42], [2.69, 2.37, 4.55], [4.43, 6.03, 8.27], [3.12, 8.39, 4.6]]}}, "density": {"method": "The volume that VASP's r²SCAN gave after the learned potential's quench.", "known_error": "Against 31 measured amorphous metals it was 3% high on average, and its root-mean-square error in a change was 9%.", "g_per_cm3": 10.9}, "resistivity": {"method": "Calculated by the Kubo–Greenwood formula, in r²SCAN without spin, by our plane-wave PAW DFT code, at 500 eV on a shifted 3×3×3 mesh. The formula's delta function is broadened to a half-width of 0.1 eV at 1/e of its height. The conductivity is averaged over the axes. The structure is VASP's relaxed one, with no thermal motion, so the temperature enters only by the Fermi function. Spin–orbit coupling, localisation beyond the cell, and a real sample's impurities, voids and surfaces are left out.", "known_error": "It narrowly missed our bar on 93 measured amorphous metals with under 40% of Mn, Fe and Co. It was about 10% low on average, and the root-mean-square error of the logarithm was 26% (32% among films), against 53% for one constant. By a split made afterwards, the 71 that are based on transition metals give 21% against 28%, with 83% of clearly different pairs in the right order, where our bar is 85%. All ten that measure over 300 µΩ cm came out at 0.4 to 0.7 of that. Only one of the 93 held nitrogen, and none was a boride or phosphide of an early transition metal.", "cautions": ["Some of these results are doubtful; see the notes after them."], "at_300_k_microohm_cm": 163.0, "at_other_broadenings_microohm_cm": {"0.05 eV": 171.0, "0.2 eV": 154.0, "0.4 eV": 143.0}, "notes_on_the_results": {"cautions": ["In this cell, the program found no broadening at which the conductivity is level at 300 K.", "Among the checked alloys that were calculated at 100 to 200 µΩ cm, one constant did as well as this method (22%), so a small difference from another such alloy may not be real."]}}, "density_of_states": {"method": "Our sums over the same levels, in r²SCAN without spin, by our plane-wave PAW DFT code, each broadened by exp(−x²/s²) with s = 0.15 eV, and counting both spins.", "known_error": "It wasn't checked against measurements. A measured Sommerfeld coefficient is larger than the bare one, by the electrons' coupling to vibrations and spins.", "at_the_fermi_level_per_ev_and_atom": 0.44}, "run_times": ["r²SCAN ground state and Kubo–Greenwood sums in our DFT code (100 atoms): 125 s on 16 vCPUs (AMD EPYC)."]}